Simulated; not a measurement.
{"property": "capture of carriers at a defect's level", "host": "crystalline InGaZnO₄, with Ga and Zn ordered in rows", "formula": "InGaZnO4", "space_group": "P2/m", "defect": "Ga on a site of Zn next to W on a site of In", "symbol": "Ga_Zn–W_In", "level": "(+3/+2)", "lies_on": "site 1 of In's 2 kinds (6 O at a mean 2.19 Å in the crystal)", "series": ["Capture at the levels of Ga_Zn–W_In in crystalline InGaZnO₄, with Ga and Zn ordered in rows", "Capture at the (+3/+2) level of Ga_Zn in crystalline InGaZnO₄, with Ga and Zn ordered in rows, alone and with a neighbouring defect", "Capture at the (+3/+2) level of W_In in crystalline InGaZnO₄, with Ga and Zn ordered in rows, alone and with a neighbouring defect"], "method": "Every value is calculated by DFT, and not measured, in our plane-wave PAW DFT code. Each is under its method's name: the screened hybrid HSE06; DD-r²SCAN, which is r²SCAN with a share of 1/ε∞ = 0.247 of unscreened exact exchange; the middle-range hybrid HISS; or plain r²SCAN, whose gap is too narrow. The cell has 168 sites, on r²SCAN's lattice, with one mean-value k-point and smooth cutoffs centred on 510 eV (HSE06 and HISS) and 540 eV (DD-r²SCAN and r²SCAN). Each charge's start came from a search of many sites, shapes and spins in r²SCAN and HSE06, on an earlier build. HSE06 relaxed those starts. To find two states that a downhill path joins, one charge's structure is then given the other charge and relaxed. Each method relaxed both states at those spins, and followed each along the line through the minima, with closed shells kept unpolarised. Lower electronic states were searched for at both minima's structures, and not at the other points. The points take a looser SCF tolerance than the default, which moved a test's energy by under 0.2 meV. Where the carrier leaves its orbital on the defect, the difference of the two curves is extended as a straight line. Levels have Kumagai and Oba's correction (Phys. Rev. B 89, 195205), and count from that method's own band edges. The ions beyond the cell are added, as a second vibration that a point charge displaces, to the relaxation energies, Huang–Rhys factors, light, barriers and cross-sections. Cross-sections follow Alkauskas, Yan and Van de Walle (Phys. Rev. B 90, 075202), on each method's anharmonic curves. All take HSE06's electron–phonon coupling with the bands within 26 meV of the edge, uncorrected for the cell's charge, and a point charge's Sommerfeld factor at HSE06's harmonic mean mass. That analysis is by our own code. There is no spin–orbit coupling, dispersion term, vibrational entropy or narrowing of the gap by vibrations.", "lab_check": {"result": "This kind missed most of the marks that were set before it was compared with measurements. Only its levels passed. The figures are HSE06's, mostly for Si, Ge and GaN, and no gate oxide or silicon nitride was checked.", "levels": "Passed in HSE06 and DD-r²SCAN, and missed in the other two. 55 of 57 were found, and missed by 0.13 eV on average (10% of the gap), and by up to 0.67. DD-r²SCAN's missed by 0.13, HISS's by 0.18 and r²SCAN's by 0.28. Differences within a host missed by 0.14 eV, which is 90% of their mean size, though those over 0.2 eV had the right sign in 93% of pairs. The only three in oxides (Ga₂O₃ and ZnO) were all about 0.4 eV too shallow (34 to 71% of their depth). HSE06's gaps of GaN and AlN are 8% too narrow, and the other hybrids' 5 to 16% too wide. Oxides' gaps may be further off.", "relaxation_energies": "Missed. 20 were too large by 0.17 eV on average (53% of the measured mean), as an offset and not a factor, and the other hybrids' were larger still. In GaN about 0.07 eV of that comes from how the measured ones are defined. Changes within a host were good to 28%, and those over 0.1 eV had the right sign in 96% of pairs. Ten phonon energies were 37% too low, largely as they leave out the ions beyond the cell.", "light": "Missed. All 16 energies were too low, by 0.45 eV on average (17%; DD-r²SCAN's missed by 12% and HISS's by 11%) and by up to 1.3 in ZnO, though changes over 0.2 eV within a host all had the right sign. Ten widths in GaN were within 11% on average, but their order was unreliable.", "cross_sections": "Missed badly. 30 of 44 got a value. The 16 that release under three times their relaxation energy were off by a median factor of 10, and by up to 10⁵. The other 14 were off by a median factor of about 6,000, and by up to 10¹⁰ or more, nearly all too low, as were all 7 at attractive centres.", "barriers": "Missed. The cross-sections' own had a value for only 11, which missed by 0.02 eV on average, or as much as their size. Of the 16 classical barriers on the curves, 8 were under 0.1 eV, and the rest were 0.12 to 2.3 eV. So a high barrier or a small cross-section here doesn't show that the real capture is slow."}, "known_error": "A random sample, of 69 levels of 25 defects, was repeated in HSE06 in a cell about twice as large, at one k-point. In gaps over 2 eV the levels moved by 0.3% of the gap on average, the relaxation energies by 1.5% of their mean and the barriers by 5% of theirs. In narrower gaps those were 1.3%, 7% and 27%, the last mostly in a few cases. Cross-sections typically moved under twofold, but at worst by over 10⁵ (in Ge). By the later, fuller set of those repeats, about one in nine distances between the minima, and one in seven Huang–Rhys factors, moved by 10% or more. Searching 26 crossings in all coordinates changed their barriers by about 20% of their mean, and lowered 5 by over 0.1 eV. In a small cell, VASP's HSE06 repeated 172 sums of the two relaxation energies to 0.3% of their mean in the wider gaps, and to 0.5% in the narrower. In one more it ended in another electronic state, and was 55% higher. A barrier that rests on an extended curve is rough. Searching 61 defects again, with three times the random moves, found a lower state at 7 of their 183 stable charges (4%).", "definitions": "Q is the mass-weighted distance along the straight line from the higher charge's minimum (x = 0) to the lower's (x = 1). A charge's relaxation energy is its energy at the other's structure above its own minimum. Its phonon energy is from the cell's curvature along Q about that minimum, and its Huang–Rhys factor counts the phonons in its relaxation. A barrier on the curves is the least classical energy at which the two states meet, with the carrier at its band's edge. Tunnelling or a crossing off the line can make a real activation energy far lower, and a repulsive centre's field adds to it. Marcus's is (released − λ)²/4λ, for the mean relaxation energy λ, where the two are within twofold. A capture is inverted if it releases more than the final charge's relaxation energy. Light's energies are vertical ones, between the level and that band's edge. They're given where they lie in the gap and both charges keep the carrier on the defect, and don't show that it glows. A width is at half height, for a Gaussian. It takes one vibration along the line for all those in the cell, and so is narrower than they would give wherever soft and stiff ones both take part. A cross-section is for direct capture by many phonons alone, into one final structure, and is the coefficient over √(3kT/m), with the density-of-states mass. It leaves out capture through excited or hydrogen-like states, other vibrations, Auger capture and light, so a real one can be far larger. The carrier is taken to be in its band, though many oxides trap holes by themselves. A host's atom between the sites, with an empty site beside it, has sometimes just swung aside by about 1 Å, with its bonds whole. A small v is a vacancy.", "notes_with_values_in_HSE06_unless_they_name_another_method": ["Some of these results are doubtful; see the notes after them."], "band_gap_eV": {"HSE06": 3.02, "DD-r²SCAN": 4.08, "HISS": 4.04, "r²SCAN": 1.79}, "level_above_valence_band_eV": {"HSE06": 2.35, "DD-r²SCAN": 2.8, "HISS": 2.77, "r²SCAN": 1.53}, "distance_between_the_minima_u½Å": {"HSE06": 2.0, "DD-r²SCAN": 2.01, "HISS": 2.05, "r²SCAN": 1.85}, "longest_move_of_an_atom_Å": {"HSE06": 0.15, "DD-r²SCAN": 0.15, "HISS": 0.16, "r²SCAN": 0.13}, "part_of_each_relaxation_energy_from_ions_beyond_the_cell_eV": 0.26, "states": [{"charge": 3, "net_spin_μB": 1, "structure_in_HSE06": "One Ga lies on a 5-fold site of Zn, with 5 O at 1.85 to 2.24 Å. One W lies on a 6-fold site of In, with 6 O at 1.90 to 2.08 Å. Those two atoms are 3.57 Å apart.", "relaxation_energy_eV": {"HSE06": 0.98, "DD-r²SCAN": 1.05, "HISS": 1.1, "r²SCAN": 0.85}, "phonon_energy_meV": {"HSE06": 40, "DD-r²SCAN": 42, "HISS": 43, "r²SCAN": 39}, "Huang_Rhys_factor": {"HSE06": 22.0, "DD-r²SCAN": 22.0, "HISS": 23.0, "r²SCAN": 19.0}}, {"charge": 2, "net_spin_μB": 2, "structure_in_HSE06": "One Ga lies on a 5-fold site of Zn, with 5 O at 1.85 to 2.29 Å. One W lies on a 6-fold site of In, with 6 O at 2.03 to 2.13 Å. Those two atoms are 3.52 Å apart.", "relaxation_is_a_rough_one_from_an_extended_curve_in": "HSE06 and r²SCAN", "relaxation_energy_eV": {"HSE06": 0.94, "DD-r²SCAN": 1.04, "HISS": 1.11, "r²SCAN": 0.74}, "phonon_energy_meV": {"HSE06": 39, "DD-r²SCAN": 41, "HISS": 41, "r²SCAN": 37}, "Huang_Rhys_factor": {"HSE06": 21.0, "DD-r²SCAN": 23.0, "HISS": 24.0, "r²SCAN": 17.0}}], "electron_capture": {"reaction": "Ga_Zn–W_In(+3) + e⁻ → Ga_Zn–W_In(+2)", "centre": "attractive", "energy_released_eV": {"HSE06": 0.67, "DD-r²SCAN": 1.29, "HISS": 1.28, "r²SCAN": 0.26}, "barrier_rests_on_an_extended_curve_in": "HSE06, DD-r²SCAN, HISS and r²SCAN", "barrier_on_the_curves_eV": {"HSE06": 0.02, "DD-r²SCAN": 0.01, "HISS": 0.01, "r²SCAN": 0.08}, "Marcus's_barrier_eV": {"HSE06": 0.02, "DD-r²SCAN": 0.01, "HISS": 0.01, "r²SCAN": 0.09}, "emitted_light_eV": {"DD-r²SCAN": 0.25, "HISS": 0.16}, "absorbed_light_that_frees_the_carrier_eV": {"HSE06": 1.65, "DD-r²SCAN": 2.33, "HISS": 2.38, "r²SCAN": 1.12}, "doubts_on_the_cross_section": "A value over 1.7e-13 cm² passes what s-wave scattering allows at 300 K, so it only shows that the capture is very fast.", "direct_multiphonon_cross_section_at_300_K_cm²": {"HSE06": 2.2e-13, "DD-r²SCAN": 3.8e-13, "HISS": 4.6e-13, "r²SCAN": 1.9e-14}, "its_range_among_the_hybrids_in_decades": 0.3, "in_HSE06": {"coupling_eV_per_u½Å": 0.069, "coupling_taken_at": "Ga_Zn–W_In(+2)", "Sommerfeld_factor_at_300_K": 21.0, "coefficient_at_300_K_cm³_per_s": 5.2e-06, "cross_section_cm²": {"150 K": 4.4e-13, "450 K": 1.5e-13}, "its_activation_energy_near_300_K_eV": -0.03}}, "hole_capture": {"reaction": "Ga_Zn–W_In(+2) + h⁺ → Ga_Zn–W_In(+3)", "centre": "repulsive", "energy_released_eV": {"HSE06": 2.35, "DD-r²SCAN": 2.8, "HISS": 2.77, "r²SCAN": 1.53}, "barrier_rests_on_an_extended_curve_in": "HSE06, DD-r²SCAN and HISS", "Marcus's_barrier_eV": {"HSE06": 0.5, "DD-r²SCAN": 0.74, "HISS": 0.62, "r²SCAN": 0.17}, "emitted_light_eV": {"HSE06": 1.37, "DD-r²SCAN": 1.75, "HISS": 1.67, "r²SCAN": 0.67}, "its_width_at_0_K_eV": {"HSE06": 0.49, "DD-r²SCAN": 0.51, "HISS": 0.52, "r²SCAN": 0.47}, "absorbed_light_that_frees_the_carrier_eV": {"DD-r²SCAN": 3.84, "HISS": 3.88}, "doubts_on_the_cross_section": "A point charge overstates the repulsion of so heavy or weakly screened a carrier.", "direct_multiphonon_cross_section_at_300_K_cm²": {"HSE06": "under 1e-24", "DD-r²SCAN": "under 1e-24", "HISS": "under 1e-24", "r²SCAN": 1e-24}, "in_HSE06": {"coupling_eV_per_u½Å": 0.0046, "coupling_taken_at": "Ga_Zn–W_In(+2)", "Sommerfeld_factor_at_300_K": 1.3e-06}}, "agreement_between_methods": {"the_level_lies": {"in the gap's upper half": "HSE06, DD-r²SCAN, HISS and r²SCAN"}, "the_lower_barrier_on_the_curves_is": {"the electron's": "HSE06, DD-r²SCAN, HISS and r²SCAN"}, "the_electron's_capture_is": {"not inverted": "HSE06 and r²SCAN", "inverted": "DD-r²SCAN and HISS"}, "the_hole's_capture_is": {"inverted": "HSE06, DD-r²SCAN, HISS and r²SCAN"}, "range_of_λ_among_the_hybrids_as_percent_of_its_mean": 14}, "atoms_in_HSE06": {"orbital_that_takes_the_carrier": "By Löwdin's projections at x = 0.5 and one k-point, which can make like atoms differ, it has 69% on W1 (mostly d), and 1% on the half of the atoms that is furthest from the defect.", "bonds_and_near_distances_that_change_most_Å_from_+3_to_+2": ["In1–O5 2.343 → 2.208", "O4–W1 1.904 → 2.026", "In3–O4 2.303 → 2.195", "O5–W1 1.922 → 2.025", "In2–O4 2.319 → 2.227", "Zn1–O4 2.137 → 2.049"], "columns": "atom | place at x = 0, in Å from the defect's middle | move to x = 1, in Å | moments at x = 0 and 1, in μB | Bader charges likewise", "nearest_atoms": ["Ga1 | 0.00 -0.96 1.50 | 0.00 -0.01 -0.04 | 0.00 0.01 | 2.00 2.00", "W1 | 0.00 0.96 -1.50 | -0.01 -0.01 0.02 | 0.78 1.56 | 2.92 2.52", "O1 | 1.61 -1.86 1.67 | 0.01 0.01 0.05 | 0.00 0.00 | -1.34 -1.35", "O2 | 0.05 0.87 1.83 | -0.01 -0.01 -0.02 | 0.00 0.01 | -1.34 -1.34", "O3 | -1.61 -1.91 1.70 | 0.00 0.00 0.01 | 0.00 0.00 | -1.34 -1.34", "O4 | 1.42 0.10 -2.44 | 0.10 -0.09 0.00 | -0.01 0.04 | -1.26 -1.30", "O5 | -1.46 1.73 -0.52 | -0.09 0.12 -0.02 | 0.00 0.03 | -1.27 -1.30", "O6 | -0.06 -0.83 -0.45 | 0.04 -0.08 -0.01 | 0.03 0.04 | -1.32 -1.33", "O7 | 0.03 2.69 -2.47 | -0.03 0.09 0.01 | 0.04 0.05 | -1.28 -1.29", "O8 | -1.49 0.04 -2.56 | 0.00 -0.02 0.00 | 0.03 0.03 | -1.30 -1.32", "O9 | 1.49 1.84 -0.42 | 0.00 0.01 0.01 | 0.03 0.03 | -1.31 -1.32", "O10 | 0.09 -0.95 3.74 | -0.01 0.01 0.01 | 0.00 0.00 | -1.34 -1.34", "In1 | -1.66 3.84 -1.52 | 0.00 -0.01 0.01 | 0.00 0.03 | 1.99 1.97", "In2 | 3.34 0.97 -1.49 | -0.03 -0.03 -0.03 | 0.00 0.01 | 1.99 1.99", "In3 | 1.64 -1.97 -1.46 | 0.01 0.01 -0.03 | 0.00 0.03 | 1.99 1.98", "Zn1 | 1.63 0.00 -4.56 | 0.00 -0.01 0.08 | 0.00 0.01 | 1.37 1.36"]}, "curves_in_HSE06": {"columns": "x | Q in u½Å | the cell's energy in eV above its own minimum, of Ga_Zn–W_In(+3) | of Ga_Zn–W_In(+2). Brackets mark a point that the curve leaves out, as one charge's electrons are changing their state there or before it, and a dash one that wasn't obtained.", "points": ["-1.72 | -3.44 | 2.551 | –", "-1.28 | -2.57 | 1.413 | –", "-0.86 | -1.72 | 0.613 | –", "-0.43 | -0.86 | 0.149 | (0.853)", "0.00 | 0.00 | 0.000 | (0.623)", "0.25 | 0.50 | 0.048 | 0.393", "0.50 | 1.00 | 0.187 | 0.179", "0.75 | 1.50 | 0.412 | 0.045", "1.00 | 2.00 | 0.717 | 0.000", "1.44 | 2.88 | 1.426 | 0.141", "1.91 | 3.82 | (2.409) | 0.601", "2.38 | 4.77 | – | 1.401", "2.88 | 5.77 | – | 2.603"]}, "host_crystal": {"primitive_cell_Å": ["6.6346 0.0248 0.0275", "-1.6479 2.8543 0.0000", "1.6985 0.9806 8.6074"], "supercell_matrix": [[-2, -3, 1], [0, 3, -1], [-1, -3, -1]], "nearest_image_Å": 13.2, "means_over_directions_in_r²SCAN": {"optical_permittivity": 4.05, "static_permittivity": 11.9, "mean_longitudinal_optical_phonon_meV": 70}, "masses_of_one_band_and_valley_in_HSE06": {"electron": {"density_of_states": 0.25, "harmonic_mean": 0.25}, "hole": {"density_of_states": 2.1, "harmonic_mean": 1.7}}}, "notes_on_the_results": {"notes_with_values_in_HSE06_unless_they_name_another_method": ["In the search for starts this pair at +3 and +2 lay above its separated parts at every Fermi level, so there it isn't bound, and would last only while they can't move.", "In DD-r²SCAN and HISS the carrier changes its orbital on the defect between the minima. The curves keep to one orbital, so barriers beyond that change are less sure."]}, "run_times": ["HSE06 relaxation and search for lower electronic states in our DFT code, 3 runs (168 atoms): 56 to 77 s each on one H100.", "HSE06 in our DFT code: both charges' relaxations, the points of both curves, and the searches for lower electronic states (168 atoms): 361 s on one H100.", "HSE06 relaxation of the perfect supercell, and band edges in the primitive cell, in our DFT code (168 atoms): 20 s on one H200.", "HSE06 electron–phonon couplings with the band edges in our DFT code (168 atoms): 239 s on one H100.", "DD-r²SCAN in our DFT code: both charges' relaxations, the points of both curves, and the searches for lower electronic states (168 atoms): 574 s on one H100.", "DD-r²SCAN relaxation of the perfect supercell, and band edges in the primitive cell, in our DFT code (168 atoms): 27 s on one H200.", "HISS in our DFT code: both charges' relaxations, the points of both curves, and the searches for lower electronic states (168 atoms): 475 s on one H100.", "HISS relaxation of the perfect supercell, and band edges in the primitive cell, in our DFT code (168 atoms): 41 s on one H200.", "r²SCAN in our DFT code: both charges' relaxations, the points of both curves, and the searches for lower electronic states (168 atoms): 1,844 s on 32 vCPUs (AMD EPYC 9755).", "r²SCAN relaxation of the perfect supercell, and band edges in the primitive cell, in our DFT code (168 atoms): 18 s on 32 vCPUs (AMD EPYC)."]}